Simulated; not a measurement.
{"material": "NiSi₂ on InAlAs₂(110)", "family": "semiconductors under one contact", "design": {"semiconductor": "InAlAs2", "face": "(110)", "contact": "NiSi2"}, "name": "NiSi₂ on InAlAs₂(110)", "semiconductor": "InAlAs2", "semiconductor_face": "(110)", "contact": "NiSi2", "contact_structure": "fluorite type", "contact_space_group": "Fm-3m", "spin": "none, so any magnetic order is left out", "terminating_element": null, "segregated_element": null, "method": "Periodic cells of alternating semiconductor and contact, each with two interfaces and its own orientation of the contact, which takes the strain. The learned potential PET-MAD chose each cell's endings and arrangement. Our DFT code then relaxed all but the semiconductor's middle in r²SCAN (PAW, 480 eV). A barrier joins r²SCAN's Fermi level to the bulk's HSE06 band edges through the electrostatic potential in that middle, with spin–orbit coupling in the valence edge. It and the interface energy are means of the cell's two interfaces. The interface energy is against the bulk semiconductor and the strained contact, whose strain energy is the learned potential's, at the chemical potentials given, which are in the middle of any range that is left free, and against the pure element for any added atoms. That with no reservoir has each cell at the potentials that favour it least, of those that the two crystals allow with the difference between the two mixed elements held as given. A relaxation has settled once its forces are under 0.12 eV/Å and the next step promises under 0.03 eV, or once they are under 0.35 eV/Å and two steps have gained under 0.03 eV.", "check_against_measurements": {"summary": "The calculated electron barriers were compared with 84 published values, for cleanly laid metals and a few silicides on 16 semiconductors, and their difference between two semiconductors under one contact was 0.42 eV off (root mean square), or 0.38 eV without two partly finished cases. Diamond, SiC, GaN and ZnO were then set aside, as their barriers had been 0.6 to 1.2 eV off in separate checks of changing the contact, and on the other eleven it was 0.30 eV off, against 0.58 eV for predicting none, with barriers that were 0.16 eV too low on average, and nearly 0.4 eV on ZnS, ZnTe and CdTe. The difference between two contacts on one III–V crystal was worse than predicting none, and so was that between two nitrides or other such compounds on Si or Ge. On Ge, counting a later comparison, six of the seven contacts that were calculated under 0.35 eV measure 0.49 to 0.60. The ordered alloys, InAs, GaSb, AlSb, AlP, BP, BAs, BeTe, CdSe, the polar faces of CdS, compound contacts on any of these but Si and Ge, hole barriers, interface energies and the effect of changing the face are unchecked.", "properties": {"electron barrier": {"bar": "missed, with an error in a change of 0.42 eV, against a bar of 0.40 and 1.50 for predicting no change, once two partly finished cases are counted", "least_change_taken_as_resolved": "0.45 eV"}}, "failed": {"a barrier's change between two contacts on one III–V crystal": "an error in a change of 0.22 eV, against a bar of 0.40 and 0.17 for predicting no change", "a barrier's change between two nitrides or other such compounds on Si or Ge": "an error in a change of 0.36 eV, against a bar of 0.40 and 0.26 for predicting no change"}}, "notes": ["with one cell, the barrier is that of the arrangement found, and another search could give a different one", "arsenic's chemical potential is against its layers as r²SCAN relaxed them, which lie much further apart than in grey arsenic", "every interface is clean and at 0 K; the search lets the outer 3 to 4 Å of each crystal mix, which for a reactive metal can take up most or all of the contact, as that may be only 11 Å thick", "the search is short and can miss the lowest arrangement, and the barriers have no image lowering or band bending", "the k-mesh is shifted to leave out the zone's centre, so states at a band's very edge aren't sampled; a negative barrier means that the Fermi level lies in the band, and its size is rough", "VASP supplied the band edges' small steps from the k-mesh to the true extrema, and the spin–orbit shift", "the two mixed elements' chemical potentials differ as the energies of formation of InAs and AlAs do, or as nearly as the contact allows", "InAlAs₂ is an ordered crystal, which stands for the alloy with equal parts"], "electron_barrier_eV": 0.61, "hole_barrier_eV": 0.75, "hse06_band_gap_eV": 1.36, "interface_energy_J_per_m2": 1.02, "interface_energy_with_no_reservoir_J_per_m2": 1.14, "values_are": "means over the cells", "cells_without_a_result": 0, "barrier_standard_error_eV": 0.14, "barrier_standard_error_is": "from the 0.14 eV by which such a contact's cells usually scatter", "chemical_potentials_against_the_elements_eV": {"In": -0.37, "Al": -0.85, "As": -0.37, "Ni": -0.53, "Si": -0.26}, "cells": [{"contact_face": "(110)", "contact_strains_percent": [-5.1, -5.5], "area_angstrom2": 73.6, "formula": "Al18As39In21Ni29Si54", "electron_barrier_eV": 0.61, "hole_barrier_eV": 0.75, "interface_energy_J_per_m2": 1.02, "k_mesh": [4, 4, 1], "largest_force_eV_per_angstrom": 0.063, "relaxation_settled": true, "thickest_mixed_layer_angstrom": 0.0, "contact_atoms": 83, "contact_atoms_over_3.6_angstrom_from_the_semiconductors": 60, "structure_from_the_learned_potential": {"lattice_angstrom": [[4.156, 5.901, 0.0], [-8.311, 5.901, 0.0], [2.221, 0.166, 41.325]], "species": ["Ni", "Ni", "Ni", "Si", "Si", "Si", "Si", "Si", "Ni", "Si", "Si", "Si", "Si", "Ni", "Si", "Ni", "Ni", "Si", "Ni", "Si", "Si", "Si", "Si", "In", "As", "As", "In", "As", "In", "As", "Al", "Al", "Al", "As", "As", "As", "As", "As", "In", "In", "In", "Al", "Al", "Al", "As", "As", "As", "As", "As", "As", "In", "In", "In", "Al", "As", "Al", "As", "Al", "As", "As", "As", "As", "In", "In", "In", "Al", "As", "Al", "As", "Al", "As", "As", "As", "As", "In", "In", "In", "Al", "As", "Al", "As", "Al", "As", "As", "As", "As", "In", "In", "In", "Al", "Al", "As", "Al", "As", "As", "In", "As", "In", "As", "In", "As", "Ni", "Si", "Ni", "Si", "Si", "Ni", "Ni", "Si", "Si", "Si", "Ni", "Si", "Si", "Si", "Si", "Si", "Si", "Si", "Si", "Si", "Ni", "Ni", "Ni", "Ni", "Si", "Si", "Si", "Si", "Si", "Si", "Si", "Si", "Ni", "Ni", "Ni", "Ni", "Si", "Si", "Si", "Si", "Si", "Si", "Si", "Si", "Ni", "Ni", "Ni", "Ni", "Si", "Si", "Si", "Si", "Si", "Si", "Si", "Si", "Ni", "Ni", "Ni", "Ni"], "cartesian_positions_angstrom": [[-6.517, 4.938, -17.85], [-4.425, 7.877, -17.798], [-2.378, 1.969, -17.725], [-2.355, 8.615, -17.73], [-6.539, 7.191, -17.683], [-0.358, 7.171, -17.664], [-4.412, 5.668, -17.634], [-0.244, 2.692, -17.618], [-0.292, 4.941, -17.542], [-4.473, 10.099, -17.574], [-2.412, 4.229, -17.571], [1.855, 5.621, -17.527], [-5.562, 4.264, -15.842], [-1.411, 7.931, -15.807], [-3.419, 2.651, -15.774], [0.745, 1.921, -15.796], [-3.465, 4.948, -15.666], [-3.579, 7.241, -15.7], [2.933, 4.977, -15.643], [-1.394, 1.32, -15.645], [0.867, 4.127, -15.558], [-1.347, 5.726, -15.526], [-7.391, 5.642, -15.466], [-5.656, 8.018, -14.135], [-0.307, 4.76, -13.576], [-4.299, 10.372, -13.492], [-2.109, 8.8, -13.454], [-4.143, 4.566, -13.339], [-2.113, 2.87, -13.329], [-6.229, 7.274, -11.574], [-4.113, 11.76, -11.451], [-0.02, 5.955, -11.391], [-4.178, 5.945, -11.326], [-2.098, 7.26, -11.359], [2.112, 7.156, -11.338], [0.002, 4.534, -9.38], [-4.143, 10.455, -9.354], [-4.148, 4.552, -9.301], [-6.219, 8.85, -9.447], [-2.08, 2.952, -9.309], [-2.071, 8.875, -9.289], [0.005, 5.883, -7.275], [-4.146, 11.805, -7.268], [-4.164, 5.918, -7.243], [-6.235, 7.275, -7.322], [2.078, 7.232, -7.263], [-2.068, 7.232, -7.261], [-4.156, 4.554, -5.194], [-4.156, 10.455, -5.194], [0.0, 4.554, -5.194], [-2.078, 8.852, -5.194], [2.078, 2.951, -5.194], [-2.078, 2.951, -5.194], [-4.156, 5.901, -3.117], [-2.078, 7.249, -3.117], [4.156, 5.901, -3.117], [-6.233, 7.249, -3.117], [0.0, 5.901, -3.117], [2.078, 7.249, -3.117], [-4.156, 4.554, -1.039], [-4.156, 10.455, -1.039], [0.0, 4.554, -1.039], [-2.078, 8.852, -1.039], [2.078, 2.951, -1.039], [-2.078, 2.951, -1.039], [-4.156, 5.901, 1.039], [-2.078, 7.249, 1.039], [4.156, 5.901, 1.039], [-6.233, 7.249, 1.039], [0.0, 5.901, 1.039], [2.078, 7.249, 1.039], [-4.156, 4.554, 3.117], [-4.156, 10.455, 3.117], [0.0, 4.554, 3.117], [-2.078, 8.852, 3.117], [-6.233, 8.852, 3.117], [-2.078, 2.951, 3.117], [-4.156, 5.901, 5.194], [-2.078, 7.249, 5.194], [4.156, 5.901, 5.194], [-6.233, 7.249, 5.194], [0.0, 5.901, 5.194], [2.078, 7.249, 5.194], [-0.018, 4.517, 7.254], [-4.14, 10.476, 7.282], [-4.169, 4.57, 7.308], [-6.218, 8.876, 7.258], [-2.112, 2.949, 7.262], [-2.079, 8.858, 7.259], [-4.118, 11.886, 9.317], [-0.037, 5.806, 9.351], [2.023, 7.158, 9.285], [-4.166, 5.938, 9.379], [-2.062, 7.196, 9.315], [-6.205, 7.312, 9.375], [-2.048, 8.865, 11.291], [-4.066, 10.568, 11.37], [-2.274, 2.784, 11.38], [-0.14, 4.443, 11.411], [-6.212, 8.869, 11.489], [-4.189, 4.65, 11.511], [-0.949, 5.084, 13.62], [1.126, 5.775, 13.651], [-3.275, 11.027, 13.687], [-5.184, 5.769, 13.68], [-1.203, 7.358, 13.663], [0.995, 7.938, 13.733], [-3.337, 4.47, 13.766], [0.801, 1.477, 13.77], [2.944, 4.384, 13.855], [-3.235, 8.707, 13.806], [-5.378, 8.039, 13.848], [-1.126, 2.855, 13.886], [-2.213, 5.757, 15.435], [-0.062, 8.825, 15.521], [-2.271, 10.29, 15.644], [-4.238, 11.723, 15.687], [-0.155, 4.426, 15.674], [1.882, 7.326, 15.73], [-6.342, 8.758, 15.771], [-4.343, 7.345, 15.754], [-2.2, 8.03, 15.747], [1.966, 5.092, 15.904], [-4.347, 5.135, 15.846], [-0.147, 2.156, 15.885], [-3.208, 8.761, 17.688], [0.92, 5.83, 17.756], [-5.306, 5.824, 17.738], [-1.165, 2.882, 17.743], [-3.303, 4.396, 17.704], [0.865, 1.431, 17.767], [-1.218, 7.338, 17.664], [2.942, 4.39, 17.799], [-1.195, 5.11, 17.674], [-5.333, 8.06, 17.768], [0.88, 8.067, 17.705], [-3.26, 10.995, 17.719], [-2.18, 5.818, 19.664], [-6.35, 8.785, 19.709], [-0.115, 8.77, 19.659], [-4.268, 11.715, 19.716], [1.888, 7.346, 19.672], [-2.271, 10.291, 19.707], [-0.193, 4.398, 19.684], [-4.339, 7.348, 19.707], [-0.154, 2.155, 19.704], [-4.307, 5.108, 19.702], [1.916, 5.117, 19.752], [-2.227, 8.053, 19.678], [-1.149, 2.865, 21.675], [-5.329, 5.842, 21.668], [0.939, 5.809, 21.75], [-3.236, 8.776, 21.675], [2.917, 4.41, 21.77], [-1.22, 7.333, 21.63], [0.849, 1.438, 21.685], [-3.284, 4.379, 21.616], [-3.284, 11.012, 21.694], [0.899, 8.04, 21.624], [-5.366, 8.082, 21.638], [-1.171, 5.094, 21.691]]}, "structure_relaxed_in_r2scan": {"lattice_angstrom": [[4.156, 5.901, 0.0], [-8.311, 5.901, 0.0], [2.211, 0.175, 41.336]], "species": ["Ni", "Ni", "Ni", "Si", "Si", "Si", "Si", "Si", "Ni", "Si", "Si", "Si", "Si", "Ni", "Si", "Ni", "Ni", "Si", "Ni", "Si", "Si", "Si", "Si", "In", "As", "As", "In", "As", "In", "As", "Al", "Al", "Al", "As", "As", "As", "As", "As", "In", "In", "In", "Al", "Al", "Al", "As", "As", "As", "As", "As", "As", "In", "In", "In", "Al", "As", "Al", "As", "Al", "As", "As", "As", "As", "In", "In", "In", "Al", "As", "Al", "As", "Al", "As", "As", "As", "As", "In", "In", "In", "Al", "As", "Al", "As", "Al", "As", "As", "As", "As", "In", "In", "In", "Al", "Al", "As", "Al", "As", "As", "In", "As", "In", "As", "In", "As", "Ni", "Si", "Ni", "Si", "Si", "Ni", "Ni", "Si", "Si", "Si", "Ni", "Si", "Si", "Si", "Si", "Si", "Si", "Si", "Si", "Si", "Ni", "Ni", "Ni", "Ni", "Si", "Si", "Si", "Si", "Si", "Si", "Si", "Si", "Ni", "Ni", "Ni", "Ni", "Si", "Si", "Si", "Si", "Si", "Si", "Si", "Si", "Ni", "Ni", "Ni", "Ni", "Si", "Si", "Si", "Si", "Si", "Si", "Si", "Si", "Ni", "Ni", "Ni", "Ni"], "cartesian_positions_angstrom": [[-6.515, 4.94, -17.873], [-4.421, 7.886, -17.805], [-2.366, 1.952, -17.696], [-2.348, 8.613, -17.75], [-6.534, 7.179, -17.672], [-0.359, 7.168, -17.662], [-4.411, 5.674, -17.626], [-0.228, 2.68, -17.615], [-0.286, 4.935, -17.505], [-4.462, 10.104, -17.592], [-2.407, 4.213, -17.539], [1.863, 5.604, -17.525], [-5.573, 4.259, -15.87], [-1.424, 7.932, -15.815], [-3.44, 2.652, -15.76], [0.76, 1.927, -15.774], [-3.482, 4.943, -15.672], [-3.591, 7.232, -15.694], [2.95, 4.971, -15.652], [-1.385, 1.31, -15.634], [0.86, 4.151, -15.551], [-1.384, 5.737, -15.494], [-7.366, 5.634, -15.513], [-5.646, 8.015, -14.111], [-0.304, 4.79, -13.561], [-4.344, 10.353, -13.476], [-2.118, 8.82, -13.464], [-4.129, 4.551, -13.338], [-2.087, 2.881, -13.34], [-6.241, 7.252, -11.568], [-4.129, 11.748, -11.453], [-0.028, 5.979, -11.384], [-4.169, 5.942, -11.333], [-2.103, 7.277, -11.357], [2.111, 7.17, -11.338], [0.004, 4.546, -9.372], [-4.154, 10.454, -9.346], [-4.147, 4.558, -9.299], [-6.225, 8.844, -9.463], [-2.079, 2.96, -9.324], [-2.074, 8.882, -9.3], [0.004, 5.892, -7.278], [-4.148, 11.808, -7.274], [-4.165, 5.92, -7.251], [-6.238, 7.282, -7.319], [2.079, 7.245, -7.264], [-2.072, 7.243, -7.259], [-4.156, 4.554, -5.194], [-4.156, 10.455, -5.194], [0.0, 4.554, -5.194], [-2.078, 8.852, -5.194], [2.078, 2.951, -5.194], [-2.078, 2.951, -5.194], [-4.156, 5.901, -3.117], [-2.078, 7.249, -3.117], [4.156, 5.901, -3.117], [-6.233, 7.249, -3.117], [0.0, 5.901, -3.117], [2.078, 7.249, -3.117], [-4.156, 4.554, -1.039], [-4.156, 10.455, -1.039], [0.0, 4.554, -1.039], [-2.078, 8.852, -1.039], [2.078, 2.951, -1.039], [-2.078, 2.951, -1.039], [-4.156, 5.901, 1.039], [-2.078, 7.249, 1.039], [4.156, 5.901, 1.039], [-6.233, 7.249, 1.039], [0.0, 5.901, 1.039], [2.078, 7.249, 1.039], [-4.156, 4.554, 3.117], [-4.156, 10.455, 3.117], [0.0, 4.554, 3.117], [-2.078, 8.852, 3.117], [-6.233, 8.852, 3.117], [-2.078, 2.951, 3.117], [-4.156, 5.901, 5.194], [-2.078, 7.249, 5.194], [4.156, 5.901, 5.194], [-6.233, 7.249, 5.194], [0.0, 5.901, 5.194], [2.078, 7.249, 5.194], [-0.018, 4.516, 7.235], [-4.135, 10.481, 7.269], [-4.158, 4.57, 7.294], [-6.214, 8.881, 7.259], [-2.105, 2.935, 7.282], [-2.074, 8.863, 7.264], [-4.093, 11.884, 9.315], [-0.027, 5.805, 9.332], [2.039, 7.149, 9.293], [-4.157, 5.958, 9.356], [-2.048, 7.207, 9.303], [-6.196, 7.331, 9.364], [-2.029, 8.892, 11.272], [-4.059, 10.565, 11.366], [-2.297, 2.812, 11.369], [-0.152, 4.434, 11.364], [-6.212, 8.889, 11.494], [-4.19, 4.677, 11.468], [-0.945, 5.072, 13.6], [1.144, 5.743, 13.736], [-3.279, 11.004, 13.696], [-5.207, 5.761, 13.669], [-1.226, 7.36, 13.633], [0.993, 7.917, 13.735], [-3.351, 4.464, 13.738], [0.797, 1.454, 13.785], [2.945, 4.364, 13.903], [-3.265, 8.709, 13.819], [-5.387, 8.023, 13.843], [-1.11, 2.823, 13.894], [-2.203, 5.753, 15.41], [-0.063, 8.801, 15.532], [-2.256, 10.287, 15.631], [-4.233, 11.722, 15.689], [-0.159, 4.426, 15.663], [1.886, 7.326, 15.734], [-6.333, 8.746, 15.778], [-4.349, 7.33, 15.757], [-2.2, 8.023, 15.738], [1.968, 5.089, 15.954], [-4.323, 5.118, 15.842], [-0.141, 2.162, 15.913], [-3.204, 8.753, 17.678], [0.92, 5.829, 17.791], [-5.295, 5.817, 17.728], [-1.166, 2.878, 17.769], [-3.301, 4.393, 17.712], [0.865, 1.435, 17.79], [-1.22, 7.336, 17.663], [2.938, 4.386, 17.839], [-1.192, 5.109, 17.678], [-5.326, 8.052, 17.77], [0.876, 8.07, 17.711], [-3.253, 10.992, 17.711], [-2.185, 5.817, 19.672], [-6.352, 8.786, 19.708], [-0.116, 8.774, 19.663], [-4.275, 11.721, 19.715], [1.896, 7.341, 19.673], [-2.268, 10.285, 19.716], [-0.19, 4.392, 19.694], [-4.338, 7.347, 19.72], [-0.151, 2.158, 19.734], [-4.308, 5.11, 19.706], [1.915, 5.117, 19.801], [-2.225, 8.052, 19.673], [-1.145, 2.859, 21.71], [-5.332, 5.85, 21.659], [0.943, 5.806, 21.801], [-3.244, 8.776, 21.668], [2.918, 4.405, 21.805], [-1.224, 7.342, 21.642], [0.849, 1.436, 21.713], [-3.293, 4.376, 21.629], [-3.286, 11.013, 21.681], [0.906, 8.037, 21.61], [-5.372, 8.087, 21.637], [-1.171, 5.095, 21.704]]}}], "notes_on_the_results": {"notes": ["the search could add or remove atoms at the chemical potentials given, as if from a reservoir, and the interface energy includes what that gained; had the two crystals been their only source, with pure elements left over or the alloy's proportions shifted, the same cells would give 1.14 J/m², or less if those elements reacted in turn"]}, "run_times": ["structure search with the learned potential PET-MAD (161 atoms): 598 s on 16 vCPUs (Intel Xeon).", "r²SCAN relaxation in our DFT code (161 atoms): 212 s on 16 vCPUs (Intel Xeon).", "r²SCAN single point in our DFT code (161 atoms): 2,066 s on 16 vCPUs (Intel Xeon)."]}